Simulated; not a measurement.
{"formula": "Cs2KRh(CN)6", "space_group": "P2_1/c", "property": "band gap", "method": {"name": "HSE06, without phonons or spin–orbit coupling, but for the values that name the coupling", "program": "dft", "known_error": "In our tests on 13 compounds of Ru, Rh or Os without moments, to which it gave under 2.3 eV, HSE06's gap was always wider than the measured one, by 0.35 eV on average."}, "notes": ["If this gap lies between the filled and the empty d levels of Rh, excitations within that shell can absorb light far below it.", "Coordinates of k are in the reciprocal axes of the conventional cell."], "structure": {"cell": {"a": 7.741, "b": 8.268, "c": 13.523, "beta": 124.19}, "sites": [["Cs", "4e", 0.2225, 0.0741, 0.748], ["K", "2a", 0, 0, 0], ["Rh", "2d", 0.5, 0, 0.5], ["C", "4e", 0.2537, 0.1315, 0.465], ["C", "4e", 0.3265, 0.7018, 0.9548], ["C", "4e", 0.4103, 0.0261, 0.33], ["N", "4e", 0.108, 0.2059, 0.4421], ["N", "4e", 0.2234, 0.6828, 0.4276], ["N", "4e", 0.3594, 0.0451, 0.232]], "relaxed_in": "r²SCAN", "starting_structure": "a calculated one from the Open Quantum Materials Database"}, "values": {"band_gap_eV": 7.16, "gap_type": "direct", "valence_top_at": "zone-boundary point k = (0.5, 0.5, −0.5)", "conduction_bottom_at": "zone-boundary point k = (0.5, 0.5, −0.5)", "least_direct_gap_eV": 7.16, "band_gap_with_spin_orbit_eV": 7.1}, "ground_state": {"method": "r²SCAN", "program": "dft", "energy_above_hull_meV_per_atom": 1, "band_gap_eV": 5.83, "magnetic_order": "none"}, "notes_on_the_results": {"notes": ["The conduction bands are as low at the zone-boundary point k = (0.5, 0, 0), to within 0.01 eV.", "The gap with spin–orbit coupling is HSE06's, less the 0.06 eV that the coupling takes from the gap in r²SCAN on this structure."]}, "run_times": {"this_property": ["HSE06 single point with band energies (32 atoms, 8 k-points, bands at 2 k-points): 4.3 min on 32 vCPUs (Intel Xeon).", "r²SCAN+SOC single point with band energies (32 atoms, 18 k-points, with a search for the band edges): 23 min on 16 vCPUs (AMD EPYC).", "Together these used 8.4 vCPU-hours.", "Of these, the runs added for a study of the band edges with spin–orbit coupling used 6.1 vCPU-hours."]}}